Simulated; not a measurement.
{"formula": "CoPtCl6", "space_group": "C2/c", "property": "effective masses", "method": {"name": "r²SCAN+U+rVV10 without spin–orbit coupling or phonons, as the bare bands' conductivity masses, averaged over each edge's carriers at 300 K", "program": "The DFT code and BoltzTraP2 26.3.1"}, "notes": ["The layers lie in the ab plane.", "A carrier's mass is the harmonic mean over directions.", "The distance to the next band is the least at one k-point, among the states within 0.1 eV of the edge.", "The moments are held in their order, which a real crystal may have lost at 300 K. Another order, even of nearly the same energy, can halve or double a heavy mass.", "These masses can depend strongly on the U, and with the same U two codes differed by a quarter in one of our tests. Real carriers in such a crystal may hop as small polarons, which are left out.", "Coordinates of k are in the reciprocal axes of the conventional cell.", "The remaining notes are on the crystal's structure and ground state.", "The crystal's structure is within 0.1 Å of space group P-31c.", "In our tests on five chlorides and bromides, the gap in r²SCAN with a U was up to 1.5 eV too narrow.", "r²SCAN+U+rVV10 can choose the wrong magnetic order, or give one to a crystal that really has none.", "With a U, an order of the d orbitals can distort a crystal far more than it really does."], "caution": "Some of these results are doubtful; see the notes after them.", "structure": {"cell": {"a": 6.042, "b": 10.537, "c": 11.353, "beta": 90.42}, "sites": [["Co", "4e", 0, 0.0004, 0.25], ["Pt", "4e", 0, 0.3333, 0.25], ["Cl", "8f", 0.1473, 0.1738, 0.3691], ["Cl", "8f", 0.1654, 0.4881, 0.3686], ["Cl", "8f", 0.1856, 0.1617, 0.8679]], "relaxed_in": "r²SCAN+U+rVV10 (U = 2.3 eV on Co)", "starting_structure": "a guess, made by putting other elements into another crystal's structure, and relaxing or resizing it with learned potentials"}, "values": {"electron_mass_mₑ": 4.9, "electron_masses_by_direction_mₑ": {"along c": 3.2, "along a": 6.6, "along b": 6.8}, "electron_mass_within_layers_mₑ": 6.7, "electron_density_of_states_mass_mₑ": 10, "effective_density_of_conduction_states_at_300_K_per_cm3": 8.2e+20, "conduction_bottom_at": "near k = (0.22, 0.61, −0.33)", "distance_to_the_next_conduction_band_of_its_spin_eV": 0.0, "hole_mass_mₑ": 6.0, "hole_masses_by_direction_mₑ": {"along b": 5.3, "at 15° from c": 5.5, "at 15° from the normal to the bc plane": 7.8}, "hole_mass_within_layers_mₑ": 6.3, "hole_density_of_states_mass_mₑ": 9.6, "effective_density_of_valence_states_at_300_K_per_cm3": 7.5e+20, "valence_top_at": "zone-boundary point k = (0, 1, 0.5)", "distance_to_the_next_valence_band_of_its_spin_eV": 0.01}, "ground_state": {"method": "r²SCAN+U+rVV10", "program": "dft", "energy_above_hull_meV_per_atom": 0, "magnetic_order": "antiferromagnetic"}, "notes_on_the_results": {"notes": ["HSE06 puts the valence top at zone-boundary point k = (0, 1, 0), so the holes' masses may differ from these.", "The remaining notes are on the crystal's structure and ground state.", "The crystal's relaxation began in space group P-31c with 16 atoms in the primitive cell, and didn't keep that symmetry."], "on_the_method": {"known_error": "We have no test on magnets or on bands as narrow as its electrons' and holes', whose masses depend strongly on the functional and the U, and whose real carriers often hop as small polarons."}}, "run_times": {"this_property": ["r²SCAN+U+rVV10 single point with band energies, 6 runs (16 atoms, 108 k-points, spin-polarised): from 17 s (bands at 2 k-points) to 2.2 min (bands at 273 k-points) on 16 vCPUs, summing to 7.5 min.", "BoltzTraP2, band interpolation and Boltzmann transport (16 atoms, 22 bands, 551 irreducible k-points): 10 s on 4 vCPUs (AMD EPYC).", "Together these used 2.0 vCPU-hours."]}}